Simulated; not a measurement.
{"property": "core-level binding energies and their shifts (XPS)", "surface": "Ru(0001), with a quarter layer of O in hcp hollows (2×2)", "species": "EtI (iodoethane), adsorbed whole. Its I is bonded to 1 Ru of the surface.", "structure_from": "r²SCAN+rVV10 in our DFT code relaxed it, after a search with a learned potential. It's the lowest structure found in which the adsorbate stays whole, and its reactions, which may lead lower, weren't searched for. In that functional it lies at -1.42 eV from the clean slab and the free adsorbate.", "series": ["Core levels after adsorption of ethyl compounds, EtX, on Ru(0001), with a quarter layer of O in hcp hollows (2×2), changing the head group X", "Core levels after adsorption of EtI on metals with adsorbed O, changing the metal, with its usual cover of O", "Core levels after adsorption of EtI on the metals, nitrides and oxides that meet in selective deposition, changing the surface", "Core levels after adsorption of EtI on Ru(0001), changing how the surface is ended"], "slab": "The slab was cut from the bulk crystal, with 4 atomic layers. The lowest 2 are held at the bulk's places. Here its cell has 64 Ru, 4 O, 2 C, I and 5 H in all, on 1.01 nm², which makes 0.99 of the added species per nm².", "definition": "A binding energy is the energy that takes one electron out of that atom's core shell, with the other electrons relaxed and the nuclei held, as in the main line of an X-ray photoelectron spectrum (XPS). It counts from the Fermi level. For a shift from a gas, the clean face's work function is added. A shift is this line less the other, so that a positive one is a higher binding energy. Its initial-state part is the change in the depth of the shell's Kohn–Sham level without a hole, and its final-state part is the rest, which is negative where the hole is better screened. Satellites, multiplets and vibrations are left out.", "method": "Plane-wave PAW DFT in VASP 6.6.1, in r²SCAN, RPBE and PBEsol, all on that one structure, with a cutoff of 450 eV, real-space projectors, Gaussian smearing of 0.15 eV, a shifted 3×3 mesh, and the Coulomb kernel cut off across the vacuum. The PAW files are Ru, O, C, I and H. Each energy is the difference of two self-consistent total energies, with and without the hole (ΔSCF). The hole is spherical and has no spin, and the rest of the core is frozen. The runs have no spin. The electron goes to the Fermi level. Our own classical correction, for a charge and its mirror image with the calculated dipole, takes out the repulsion of the hole's periodic images. Charges are Bader's, from critic2, and count the hole's own. They're only a rough guide to a shift, since a hole makes its atom's basin swell, and the border between two atoms of one element moves easily. So a species' gain of Bader electrons overstates what the hole draws from the slab, most of all where its atom is bonded to the surface. A bond here is a distance within about 0.4 Å of the sum of two covalent radii.", "scale": "The calculation gives only differences, so each functional is made to match one measured line of each element, which no shift depends on: I 3d5/2 at 627.56 eV in HI gas (as given by Beach, 1985); C 1s at 290.84 eV in CH4 gas (as given by Wang and Chong, 2025); Ru 3d5/2 at 280 eV from the Fermi level in ruthenium (as given by the X-Ray Data Booklet).", "known_errors": "Our lab check was on faces of metals, clean and with atoms or small molecules. r²SCAN missed 19 measured shifts of the substrate's own top atoms by 0.07 eV on average, or 20% of their mean size (RPBE by 0.06 eV and PBEsol by 0.06 eV), and by 0.1 at most, and had the right sign in 15 of the 15 of 0.2 eV or more. It missed 34 binding energies by 0.20 eV on average, or 0.05% (RPBE by 0.26 eV and PBEsol by 0.27 eV), and by 0.7 at most. In a change of those from one species or surface to another it missed by 0.29 eV, or 23% of the changes' mean size. That met our own marks. It had no case like this one, with such a species on this sort of substrate, so these values' errors may be larger. On the molecules by which we chose the PAW files, r²SCAN's shifts differed on average from those of all-electron PySCF, whose whole core relaxes, by 0.05 eV for I (1%; 3 molecules; 0.32 eV in the final-state part alone), 0.05 eV for C (1%; 10 molecules; 0.03 eV in the final-state part alone) and 0.34 eV for Ru (5%; 3 molecules; 0.07 eV in the final-state part alone). In tests on Al, Cu or Ru, a line moved by 0.02 eV on average and 0.07 at most with the holes twice as far apart, at the same coverage (6 holes, in PBEsol); by 0.01 eV on average and 0.02 at most with a finer k-mesh (6 holes, in PBEsol); by 0.04 eV on average and 0.14 at most with a cutoff of 600 eV and exact projectors (6 holes, in r²SCAN). At the top of a tall species the holes' distance moved one by 0.11 eV. No thicker slab of a metal was tested. No shift of a surface species from a free molecule was checked against measurements, and such a one also has the error of the face's vacuum level. The lines are for this coverage, and include the field of the species in the other cells. In three PBEsol tests outside metals, a quarter of the coverage moved a line by 0.14 to 0.37 eV, or 14 to 27% of the species' change to the vacuum level. A line also depends on its structure: bonds 0.02 Å shorter moved one molecule's Hf 4f by 0.22 eV.", "substrate": {"about": "Its own lines are of a hole in a supercell of 96 atoms of the bulk crystal, at the slab's calculated lattice. The scales' crystals have lattices of their own, so even a pure metal's line can differ a little from the one that sets its scale.", "binding_energy_eV": {"Ru 3d5/2": {"r²SCAN": 279.99, "RPBE": 280.0, "PBEsol": 279.99}}, "clean_face's_work_function_eV": {"r²SCAN": 5.21, "RPBE": 5.02, "PBEsol": 5.3}, "work_function_with_the_species_in_r²SCAN_eV": 4.24}, "lines": [{"line": "I 3d5/2", "atom": "I1", "which_is": "I in EtI, bonded to C, and to Ru of the surface", "atoms_like_it_with_itself": 1, "bond_lengths_ang": {"C": [2.2], "surface Ru": [2.71]}, "height_over_the_clean_face's_outermost_heavy_atom_ang": 1.5, "binding_energy_eV": {"r²SCAN": 620.27, "RPBE": 620.29, "PBEsol": 620.24}, "shifts": [{"from": "free EtI's I bonded to C", "eV": {"r²SCAN": -0.85, "RPBE": -1.04, "PBEsol": -0.85}, "initial-state_part_in_r²SCAN_eV": 1.97, "final-state_part_in_r²SCAN_eV": -2.82}], "in_r²SCAN": {"bader_charge_without_and_with_the_hole_e": [0.12, 0.33], "species'_gain_of_bader_electrons_with_the_hole": 0.69, "correction_for_the_hole's_images_already_included_eV": -0.02}}, {"line": "C 1s", "atom": "C2", "which_is": "C in EtI, bonded to 2 H, C and I", "atoms_like_it_with_itself": 1, "bond_lengths_ang": {"H": [1.09, 1.09], "C": [1.5], "I": [2.2]}, "height_over_the_clean_face's_outermost_heavy_atom_ang": 2.5, "binding_energy_eV": {"r²SCAN": 284.49, "RPBE": 284.46, "PBEsol": 284.5}, "shifts": [{"from": "free EtI's C bonded to 2 H, C and I", "eV": {"r²SCAN": -1.93, "RPBE": -2.03, "PBEsol": -1.86}, "initial-state_part_in_r²SCAN_eV": 0.95, "final-state_part_in_r²SCAN_eV": -2.88}], "in_r²SCAN": {"bader_charge_without_and_with_the_hole_e": [-0.17, -1.11], "species'_gain_of_bader_electrons_with_the_hole": 0.79, "correction_for_the_hole's_images_already_included_eV": -0.03}}, {"line": "C 1s", "atom": "C3", "which_is": "C in EtI, bonded to 3 H and C", "atoms_like_it_with_itself": 1, "bond_lengths_ang": {"H": [1.09, 1.09, 1.1], "C": [1.5]}, "height_over_the_clean_face's_outermost_heavy_atom_ang": 2.6, "binding_energy_eV": {"r²SCAN": 284.8, "RPBE": 284.82, "PBEsol": 284.7}, "shifts": [{"from": "free EtI's C bonded to 3 H and C", "eV": {"r²SCAN": -1.09, "RPBE": -1.19, "PBEsol": -1.1}, "initial-state_part_in_r²SCAN_eV": 0.83, "final-state_part_in_r²SCAN_eV": -1.92}], "in_r²SCAN": {"bader_charge_without_and_with_the_hole_e": [0.1, -1.11], "species'_gain_of_bader_electrons_with_the_hole": 0.43, "correction_for_the_hole's_images_already_included_eV": -0.15}}, {"line": "Ru 3d5/2", "atom": "Ru4", "which_is": "surface Ru bonded to 9 Ru, and to I of the species", "atoms_like_it_with_itself": 1, "bond_lengths_ang": {"Ru": "2.58 to 2.72", "species I": [2.71]}, "height_over_the_clean_face's_outermost_heavy_atom_ang": -1.2, "binding_energy_eV": {"r²SCAN": 279.59, "RPBE": 279.62, "PBEsol": 279.64}, "shifts": [{"from": "the substrate's own line", "eV": {"r²SCAN": -0.41, "RPBE": -0.37, "PBEsol": -0.35}, "initial-state_part_in_r²SCAN_eV": -0.39, "final-state_part_in_r²SCAN_eV": -0.02}], "in_r²SCAN": {"bader_charge_without_and_with_the_hole_e": [-0.01, -0.3], "correction_for_the_hole's_images_already_included_eV": 0.0}}], "agreement_of_the_functionals": {"shifts_whose_sign_they_agree_on": 4, "shifts_whose_sign_they_disagree_on": 0, "their_mean_span": "0.13 eV, or 12% of the shifts' mean size"}, "clean_face's_top_atoms'_binding_energies_in_r²SCAN_eV": ["Ru bonded to O and 9 Ru, 1.1 Å deep: 280.10", "Ru bonded to 9 Ru, 1.2 Å deep: 279.49", "Ru bonded to 12 Ru, 3.2 Å deep: 280.20"], "structure": {"about": "In Å, with z along the outward normal. The atoms with lines are numbered, and the rest of the species and the slab's nearest atoms follow.", "cell_ang": [[10.788, 0.0, 0.0], [-5.394, 9.343, 0.0], [0.0, 0.0, 21.0]], "atoms": ["I1 0.00 0.00 0.00", "C2 -1.34 1.47 0.93", "C3 -2.74 0.95 1.08", "Ru4 -0.13 0.17 -2.70", "H -3.36 1.72 1.55", "H -2.79 0.05 1.70", "H -3.19 0.72 0.11", "H -0.84 1.67 1.88", "H -1.25 2.33 0.27", "O -0.12 3.29 -1.53", "Ru 1.25 0.95 -4.75", "Ru -0.12 -1.42 -4.75", "Ru -1.50 0.96 -4.76", "Ru -2.84 0.25 -2.67", "Ru -1.56 2.47 -2.67", "Ru 2.58 0.25 -2.67", "Ru 1.31 2.46 -2.66", "O -2.83 -1.41 -1.54", "Ru -1.40 -2.23 -2.66", "Ru 1.16 -2.23 -2.67", "O 2.59 -1.40 -1.52", "Ru -4.09 2.45 -2.66"]}, "run_times": ["the ground state of a slab in VASP, in PBEsol and then RPBE and then r²SCAN (76 atoms): 1,709 s on 16 vCPUs (AMD EPYC).", "a core hole of a slab in VASP, in PBEsol and then RPBE and then r²SCAN, 4 runs (76 atoms): 1,757 to 2,443 s each on 16 vCPUs (AMD EPYC)."]}